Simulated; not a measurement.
{"formula": "Mn3Cr4CmO12", "space_group": "Im-3", "property": "magnetic ground state among collinear orders", "method": {"name": "r²SCAN+U (U = 1.7 eV on Mn and 1 eV on Cr)", "program": "dft", "known_error": "On oxides and halides with a U in our tests, it told rightly whether a magnet has a net moment or is an antiferromagnet in 158 of 184, missed measured ordered moments by 0.3 μB on average, and gave an order to 10 of 11 that really have none."}, "notes": ["The moments are spins alone, and a site's is that within a sphere whose radius is about 0.4 of its atom's shortest bond.", "The values with spin–orbit coupling rest on a further run, with no atom moved and the spins started along c. All the others leave it out.", "Nearly all the compounds of Cm from which the hull is built are copies of like elements' compounds, so a missing competing phase is likelier than usual.", "In our tests on oxides, the gap in r²SCAN with a U missed measured ones by 0.5 eV on average, and was about as often too wide as too narrow."], "caution": "Some of these results are doubtful; see the notes after them.", "values": {"magnetic_order": "ferrimagnetic", "kind_of_order_is_decided_in_this_method": true, "net_moment_μB_per_formula_unit": 17.0, "magnetisation_T": 0.98, "site_moments_μB": {"Mn": 3.44, "Cr": 2.41, "Cm": -6.61}, "with_spin_orbit": {"sizes_of_spin_moments_μB": {"Mn": 3.44, "Cr": 2.41, "Cm": 6.44}, "net_spin_moment_μB_per_formula_unit": 17.16}, "without_it_on_the_same_k_points": {"sizes_of_spin_moments_μB": {"Mn": 3.44, "Cr": 2.41, "Cm": 6.61}, "net_spin_moment_μB_per_formula_unit": 17.0}, "list_of_orders": [{"order": "the ground state's order (spins opposed in none of the Cr–Mn pairs at 3.20 Å, all of the Cm–Cr pairs at 3.20 Å, all of the Cm–Mn pairs at 3.70 Å and none of the Cr–Cr pairs at 3.70 Å)", "energy_meV_per_magnetic_atom": -13.7}, {"order": "spins opposed in half of the Cr–Mn pairs at 3.20 Å, half of the Cm–Cr pairs at 3.20 Å, none of the Cm–Mn pairs at 3.70 Å and all of the Cr–Cr pairs at 3.70 Å", "energy_meV_per_magnetic_atom": -8.6}, {"order": "spins opposed in 1/4 of the Cr–Mn pairs at 3.20 Å, 3/4 of the Cm–Cr pairs at 3.20 Å, all of the Cm–Mn pairs at 3.70 Å and half of the Cr–Cr pairs at 3.70 Å", "energy_meV_per_magnetic_atom": -8.0}, {"order": "parallel spins", "energy_meV_per_magnetic_atom": 0}, {"order": "Cr opposed to Mn and Cm (spins opposed in all of the Cr–Mn pairs at 3.20 Å, all of the Cm–Cr pairs at 3.20 Å, none of the Cm–Mn pairs at 3.70 Å and none of the Cr–Cr pairs at 3.70 Å)", "energy_meV_per_magnetic_atom": 31}, {"order": "Cr and Cm opposed to Mn (spins opposed in all of the Cr–Mn pairs at 3.20 Å, none of the Cm–Cr pairs at 3.20 Å, all of the Cm–Mn pairs at 3.70 Å and none of the Cr–Cr pairs at 3.70 Å)", "energy_meV_per_magnetic_atom": 47}]}, "structure": {"cell": {"a": 7.4}, "sites": [["Mn", "6b", 0, 0.5, 0.5], ["Cr", "8c", 0.25, 0.25, 0.25], ["Cm", "2a", 0, 0, 0], ["O", "24g", 0, 0.1754, 0.3073]], "relaxed_in": "r²SCAN+U (U = 1.7 eV on Mn and 1 eV on Cr)", "starting_structure": "a guess, made by putting other elements into another crystal's structure, with its cell estimated from like compounds, by learned potentials and a fit to DFT's volumes"}, "ground_state": {"method": "r²SCAN+U", "program": "dft", "energy_above_hull_meV_per_atom": 2}, "notes_on_the_results": {"notes": ["By their coarse meshes of k-points, the list's energies can be several meV off.", "Spins are opposed in all of the Cm–Cr pairs at 3.20 Å and in none of the Cr–Mn pairs at 3.20 Å.", "This is the lowest state found from 24 collinear starts. The list's distances and energies, per Mn or Cr or Cm atom, are from rougher runs with fewer k-points, on the structure relaxed from parallel spins. With the full k-points, and relaxed only where that promised a gain, this state lies 13.7 meV per Mn or Cr or Cm atom below parallel spins. Relaxing this order promised next to no gain, so its structure is the one to which the parallel start relaxed. The list leaves out further states, from −4.4 up.", "The electrons with a U may settle in several states, and this is the lowest that a search found in this cell."]}}